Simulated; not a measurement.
{"material": "amorphous Zr₀.₈Er₀.₂O₁.₉ on monolayer MoS₂", "family": "amorphous insulators on monolayer channels", "design": {"channel": "MoS2", "host": "Zr", "guest": "Er", "share": 0.2, "nitrogen": 0}, "what": "one cell of amorphous Zr₀.₈Er₀.₂O₁.₉", "formula": "Er6Zr24O57", "method": "Quenched from the melt with the learned potential PET-MAD, which also gave the vibrations, and relaxed with its cell in r²SCAN (our DFT code). The gap with vibrations is from one snapshot, so its difference from the gap at rest is noisy. A gap is at Γ. It passes over one filled level for every 20 anions, and up to as many empty ones that are spread over fewer than ten atoms. The optical permittivity is from r²SCAN in VASP.", "check_against_measurements": {"summary": "This method failed its check, against 20 barriers for holes by photoemission on MoS₂ and WS₂ of one or more layers. A change of insulator was 1.31 eV off (root mean square), where 0.5 was allowed and predicting no change gives 1.28. The values were 1.0 eV off, and the worst, one each of TiO₂ and ZnO, 2.5 eV. Three changes of channel on silica were 0.95 eV off, against 0.57. Six conduction edges by internal photoemission were from 0.4 eV too low to 1.4 eV too high. These figures are from before hydrogen was tethered to the anions in the melt. The channel's gap, which the barrier for electrons subtracts, is unchecked, as are the density, the permittivity and the bonds.", "properties": {}}, "known_limit": "Where our DFT code holds a lanthanide's 4f shell in the core, it uses pslibrary's PAW files with an added f projector. That projector was set by agreement with VASP, so a repeat in VASP isn't wholly independent.", "caveats": ["The learned potential treated Er as Y. DFT has Er with its 4f shell in the core, so the edges leave out any 4f levels.", "By our own rule, a cell is partly crystallised if its cations' strongest Bragg peak is over half a perfect crystal's. Glassy ones have 0.15 to 0.4 of it, and some lie between.", "The hybrid's gaps of these glasses can miss those of real films by about 2 eV either way. Silica's is 9.9 eV against a measured 8.9 (Afanas'ev and Stesmans, 2000)."], "quench_ps": 13.8, "partly_crystallised": false, "density_g_cm3": 6.076, "optical_permittivity_zz": 4.363, "gap_ev": {"r2scan": 4.065, "hse06": 5.14, "dielectric_dependent_pbe0": 5.71, "dielectric_dependent_pbe0_with_vibrations": 5.587}, "cations": {"Er": {"anions_around": 7.5, "median_bond_angstrom": 2.316}, "Zr": {"anions_around": 6.417, "median_bond_angstrom": 2.13}}, "largest_force_left_ev_angstrom": 0.067, "structure_from_learned_potential": {"lattice_angstrom": [[10.452, 0.0, 0.0], [0.0, 10.452, 0.0], [0.0, 0.0, 10.452]], "sites_fractional": [["O", 0.7512, 0.872, 0.7471], ["O", 0.2236, 0.2724, 0.8839], ["O", 0.3501, 0.7849, 0.9852], ["Zr", 0.5492, 0.3348, 0.0037], ["O", 0.5823, 0.8004, 0.07], ["Zr", 0.9313, 0.3871, 0.7209], ["O", 0.0822, 0.8141, 0.3149], ["O", 0.0155, 0.9592, 0.6008], ["O", 0.1273, 0.6629, 0.1225], ["Zr", 0.4073, 0.6742, 0.5648], ["O", 0.3298, 0.8853, 0.2156], ["O", 0.4825, 0.3403, 0.1908], ["O", 0.4882, 0.9749, 0.8421], ["Zr", 0.5373, 0.5152, 0.2641], ["O", 0.6676, 0.6463, 0.8739], ["Zr", 0.3805, 0.155, 0.8308], ["O", 0.354, 0.8618, 0.5145], ["O", 0.3153, 0.5146, 0.5984], ["Zr", 0.1463, 0.4675, 0.4657], ["Zr", 0.1504, 0.8433, 0.5101], ["O", 0.1889, 0.0183, 0.4331], ["O", 0.8013, 0.7842, 0.2551], ["O", 0.9317, 0.466, 0.1578], ["O", 0.3992, 0.5911, 0.1406], ["O", 0.9133, 0.9776, 0.1187], ["Zr", 0.4886, 0.649, 0.9588], ["O", 0.8783, 0.0802, 0.4304], ["Er", 0.0795, 0.0983, 0.8414], ["O", 0.5773, 0.2235, 0.8099], ["O", 0.6196, 0.5178, 0.0778], ["O", 0.2357, 0.6569, 0.426], ["Zr", 0.3013, 0.8688, 0.8159], ["O", 0.9113, 0.5947, 0.7897], ["Zr", 0.2787, 0.7001, 0.2356], ["O", 0.9589, 0.3663, 0.9054], ["O", 0.4446, 0.4613, 0.8903], ["O", 0.287, 0.0213, 0.9808], ["O", 0.7962, 0.2212, 0.2304], ["Zr", 0.276, 0.4341, 0.7703], ["O", 0.2149, 0.4247, 0.2699], ["O", 0.2122, 0.2787, 0.4768], ["Zr", 0.681, 0.7378, 0.4066], ["Zr", 0.7487, 0.661, 0.7054], ["Zr", 0.9684, 0.6736, 0.2361], ["O", 0.8309, 0.7515, 0.5365], ["O", 0.6673, 0.9275, 0.443], ["O", 0.7484, 0.4441, 0.6779], ["Er", 0.1234, 0.3869, 0.0588], ["Zr", 0.8561, 0.1572, 0.0509], ["O", 0.3819, 0.2893, 0.6897], ["Zr", 0.6771, 0.0527, 0.812], ["Zr", 0.8221, 0.9481, 0.5751], ["Er", 0.8088, 0.5087, 0.9818], ["O", 0.8927, 0.7041, 0.0349], ["O", 0.9794, 0.3296, 0.4499], ["Zr", 0.6875, 0.1219, 0.3675], ["O", 0.6856, 0.022, 0.0143], ["Er", 0.1413, 0.9914, 0.1352], ["Zr", 0.3507, 0.2922, 0.3339], ["O", 0.1017, 0.8946, 0.9128], ["Zr", 0.7715, 0.8506, 0.0761], ["Er", 0.0651, 0.6949, 0.895], ["Zr", 0.0545, 0.1496, 0.5018], ["Zr", 0.3909, 0.0016, 0.3722], ["O", 0.1808, 0.7639, 0.6914], ["O", 0.4853, 0.1584, 0.4426], ["O", 0.0095, 0.2101, 0.6759], ["Zr", 0.8468, 0.3937, 0.3305], ["O", 0.6022, 0.65, 0.5734], ["Zr", 0.4675, 0.9709, 0.0644], ["O", 0.296, 0.1275, 0.248], ["O", 0.5492, 0.0221, 0.2427], ["O", 0.4693, 0.4268, 0.4236], ["O", 0.0526, 0.1766, 0.0635], ["Er", 0.5786, 0.312, 0.6046], ["O", 0.1846, 0.5269, 0.914], ["O", 0.7023, 0.1043, 0.6217], ["O", 0.4915, 0.6937, 0.3574], ["O", 0.0951, 0.4597, 0.6584], ["O", 0.9838, 0.5593, 0.3889], ["O", 0.7221, 0.5505, 0.3278], ["O", 0.7342, 0.307, 0.9967], ["O", 0.4642, 0.1662, 0.0167], ["O", 0.7053, 0.3026, 0.4348], ["O", 0.8638, 0.1001, 0.8617], ["O", 0.2553, 0.0401, 0.7295], ["O", 0.4243, 0.7116, 0.76]]}, "structure_after_r2scan": {"lattice_angstrom": [[10.445, 0.048, -0.147], [0.048, 10.656, -0.104], [-0.147, -0.104, 10.082]], "sites_fractional": [["O", 0.7659, 0.8705, 0.741], ["O", 0.224, 0.2611, 0.8854], ["O", 0.3156, 0.7469, 0.9865], ["Zr", 0.5603, 0.3319, 0.9796], ["O", 0.5613, 0.8059, 0.0725], ["Zr", 0.93, 0.4013, 0.7001], ["O", 0.0008, 0.8397, 0.4162], ["O", 0.0215, 0.9819, 0.6322], ["O", 0.1266, 0.7637, 0.1629], ["Zr", 0.3999, 0.6803, 0.5678], ["O", 0.3507, 0.8934, 0.2196], ["O", 0.4808, 0.3361, 0.1735], ["O", 0.4921, 0.9761, 0.8241], ["Zr", 0.5364, 0.5014, 0.2534], ["O", 0.6919, 0.679, 0.9056], ["Zr", 0.3781, 0.1483, 0.8122], ["O", 0.3635, 0.8684, 0.5157], ["O", 0.3238, 0.5182, 0.6014], ["Zr", 0.1469, 0.4796, 0.4516], ["Zr", 0.1571, 0.8695, 0.5376], ["O", 0.1902, 0.0295, 0.4339], ["O", 0.7761, 0.764, 0.2408], ["O", 0.9281, 0.4139, 0.1486], ["O", 0.4024, 0.5781, 0.1277], ["O", 0.9094, 0.9445, 0.1158], ["Zr", 0.4913, 0.6456, 0.9546], ["O", 0.8897, 0.0807, 0.4285], ["Er", 0.0668, 0.0909, 0.8307], ["O", 0.5756, 0.2204, 0.7818], ["O", 0.6254, 0.5088, 0.0632], ["O", 0.2276, 0.6716, 0.4121], ["Zr", 0.3129, 0.8677, 0.829], ["O", 0.9213, 0.6057, 0.7887], ["Zr", 0.3091, 0.7123, 0.2222], ["O", 0.9629, 0.3715, 0.8863], ["O", 0.4529, 0.4666, 0.8618], ["O", 0.3066, 0.0082, 0.9836], ["O", 0.7863, 0.2135, 0.2423], ["Zr", 0.264, 0.4281, 0.7731], ["O", 0.2117, 0.4218, 0.2508], ["O", 0.2035, 0.2906, 0.4597], ["Zr", 0.6682, 0.7296, 0.4054], ["Zr", 0.7497, 0.667, 0.7142], ["Zr", 0.968, 0.7184, 0.2635], ["O", 0.8208, 0.7287, 0.5356], ["O", 0.6738, 0.914, 0.4349], ["O", 0.7374, 0.4596, 0.7112], ["Er", 0.1122, 0.3585, 0.0525], ["Zr", 0.8497, 0.1271, 0.0662], ["O", 0.3635, 0.2878, 0.6814], ["Zr", 0.6806, 0.0493, 0.7936], ["Zr", 0.8455, 0.9262, 0.5568], ["Er", 0.822, 0.4961, 0.9805], ["O", 0.914, 0.6805, 0.0518], ["O", 0.9688, 0.3481, 0.4674], ["Zr", 0.6886, 0.1285, 0.3974], ["O", 0.6856, 0.0058, 0.012], ["Er", 0.1508, 0.9751, 0.1181], ["Zr", 0.3458, 0.2926, 0.318], ["O", 0.1065, 0.8974, 0.9113], ["Zr", 0.7598, 0.8214, 0.0507], ["Er", 0.0801, 0.6957, 0.9173], ["Zr", 0.0538, 0.1628, 0.4998], ["Zr", 0.3892, 0.0146, 0.3853], ["O", 0.2005, 0.7594, 0.6951], ["O", 0.4787, 0.1685, 0.4606], ["O", 0.02, 0.2265, 0.6784], ["Zr", 0.8416, 0.3914, 0.3242], ["O", 0.5934, 0.6432, 0.5781], ["Zr", 0.487, 0.9935, 0.0785], ["O", 0.2994, 0.1259, 0.2383], ["O", 0.5548, 0.0466, 0.2577], ["O", 0.4608, 0.4247, 0.4154], ["O", 0.0462, 0.1518, 0.057], ["Er", 0.5535, 0.3545, 0.6059], ["O", 0.1792, 0.5154, 0.9341], ["O", 0.7227, 0.0817, 0.606], ["O", 0.4799, 0.6816, 0.3517], ["O", 0.1, 0.4753, 0.652], ["O", 0.9868, 0.5597, 0.3605], ["O", 0.7149, 0.5394, 0.3301], ["O", 0.7394, 0.2906, 0.9944], ["O", 0.4734, 0.1689, 0.9991], ["O", 0.7031, 0.3089, 0.4603], ["O", 0.8597, 0.097, 0.864], ["O", 0.2508, 0.0265, 0.7206], ["O", 0.4441, 0.7225, 0.7696]]}, "run_times": ["r²SCAN and HSE06 on the channel in our DFT code, 2 runs (3 to 12 atoms): 8 to 30 s each on 16 vCPUs (AMD EPYC, Intel Xeon).", "melt, quench and vibrations of the glass with PET-MAD, 6 runs (87 atoms): 1,726 to 1,826 s each on 4 vCPUs (AMD EPYC).", "r²SCAN relaxation of the glass in our DFT code, 6 runs (87 atoms): 86 to 186 s each on 16 vCPUs (AMD EPYC).", "levels of the glass in our DFT code, once with HSE06 and twice with dielectric-dependent PBE0, 6 runs (87 atoms): 162 to 444 s each on 16 vCPUs (AMD EPYC, Intel Xeon).", "melt and quench of the film with PET-MAD, 16 runs (128 atoms): 2,053 to 2,733 s each on 4 vCPUs (AMD EPYC).", "relaxation of the sheet on the film with PET-MAD and D3, 16 runs (164 atoms): 289 to 742 s each on 4 vCPUs (AMD EPYC, Intel Xeon).", "r²SCAN+rVV10 relaxation of the stack in our DFT code, 16 runs (164 atoms): 76 to 183 s each on 16 vCPUs (AMD EPYC, Intel Xeon)."]}